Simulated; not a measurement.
{"formula": "AgNb(AsO4)2", "space_group": "P-3m1", "property": "elastic stiffness", "method": {"name": "r²SCAN, from the stresses under small strains with the atoms relaxed, at 0 K", "program": "dft", "known_error": "In our tests of r²SCAN on semiconductors and insulators without moments, the bulk modulus was typically 6% from the measured one (167 crystals), and the shear modulus 4%, mostly too high (57)."}, "notes": ["The remaining notes are on the crystal's structure and ground state.", "r²SCAN puts Cu's and Ag's filled d levels too high, so such a compound's gap is typically 0.8 to 1.5 eV too narrow, and can close."], "caution": "Some of these results are doubtful; see the notes after them.", "values": {"bulk_modulus_GPa": null, "shear_modulus_GPa": null, "young_modulus_GPa": null, "poisson_ratio": null, "elastically_stable": null, "elastic_constants_GPa": null, "density_g_per_cm3": 4.76}, "structure": {"cell": {"a": 5.413, "c": 6.581}, "sites": [["Ag", "1a", 0, 0, 0], ["Nb", "1b", 0, 0, 0.5], ["As", "2d", "1/3", "2/3", 0.2162], ["O", "2d", "1/3", "2/3", 0.9692], ["O", "6i", 0.1675, 0.8325, 0.3223]], "relaxed_in": "r²SCAN", "starting_structure": "a calculated one from the Alexandria database"}, "ground_state": {"method": "r²SCAN", "program": "dft", "energy_above_hull_meV_per_atom": 74, "magnetic_order": "none"}, "notes_on_the_results": {"notes": ["A strain of about 1% moves atoms by up to 0.30 Å, too far for the stresses to be taken as linear in it, so there are no reliable elastic constants. The crystal is very soft along that motion, or unstable. Atoms of the site O2, counting that element's sites in the structure's order, move furthest, one of them roughly along [01−1], under the strain ε₁ = +0.3%, ε₂ = +0.8%, ε₆ = +0.9% (x along a and y in the plane of a and b).", "A linear fit to the stresses all the same gives, in GPa, C₁₁ = 86.5, C₁₂ = 168, C₁₃ = 46.3, C₃₃ = 49.5, C₄₄ = −3.3, C₁₄ = −47.6 (atoms relaxed under strains of about 1%, x along a and y in the plane of a and b). By those the crystal would be mechanically unstable, but such a fit can't show that it is. These numbers may be far off, and don't count as results."]}, "run_times": {"this_property": ["r²SCAN relaxation in a fixed cell for the elastic constants, 4 runs (12 atoms, 135 k-points): from 10 s to 28 s (both of those: 9 steps) on 16 vCPUs (AMD EPYC), summing to 70 s."]}}